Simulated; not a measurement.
{"formula": "Na2Nb3F9", "space_group": "C2/m", "property": "spin–orbit splittings at the band edges", "method": {"name": "r²SCAN with spin–orbit coupling", "program": "dft", "known_error": "In our tests on 11 semiconductors with no atom heavier than tellurium, r²SCAN's split-off energies were typically 5% under the measured ones (in Carrier and Wei, arXiv:cond-mat/0403409), while its gaps are usually too narrow, and its spin splittings have had only one test against measurement (Sakano et al., arXiv:1205.3005)."}, "notes": ["The bands, and so the gap, were made self-consistent with spin–orbit coupling, with no atom moved.", "The crystal has an inversion, which with time reversal keeps every level twofold, so no band's spins are split.", "The remaining notes are on the crystal's structure and ground state.", "The gap of a halide in r²SCAN is typically 25 to 35% too narrow, by our tests."], "caution": "Some of these results are doubtful; see the notes after them.", "structure": {"cell": {"a": 8.434, "b": 13.639, "c": 8.345, "beta": 120.1}, "sites": [["Na", "8j", 0.1572, 0.1464, 0.3385], ["Nb", "4i", 0.3152, 0, 0.0777], ["Nb", "8j", 0.1355, 0.3996, 0.1819], ["F", "4g", 0, 0.2828, 0], ["F", "4i", 0.156, 0, 0.2052], ["F", "4i", 0.2127, 0, 0.6004], ["F", "8j", 0.0513, 0.3898, 0.7227], ["F", "8j", 0.1559, 0.1103, 0.8862], ["F", "8j", 0.2129, 0.204, 0.6208]], "relaxed_in": "r²SCAN", "starting_structure": "a calculated one from the Alexandria database"}, "values": {"r²SCAN_gap_without_the_coupling_eV": 1.65, "r²SCAN_gap_with_the_coupling_eV": 1.63, "valence_top_at": "Γ", "conduction_bottom_at": "Γ", "valence_spin_splitting_meV": 0, "valence_spin_splitting_coefficient_α_eV_Å": 0, "conduction_spin_splitting_meV": 0, "conduction_spin_splitting_coefficient_α_eV_Å": 0}, "ground_state": {"method": "r²SCAN", "program": "dft", "energy_above_hull_meV_per_atom": 14, "magnetic_order": "none"}, "notes_on_the_results": {"notes": ["Without the coupling, the conduction edge at Γ has three levels within 73 meV. With it, the second pair of levels there lies 41 meV higher than the first, and the third 113 meV higher. The closest fit to one threefold level has a split-off energy of 76 meV, with the reverse of the coupling's sign in p orbitals. That doesn't count as a value, since without the coupling another level lies only 123 meV beyond them, and may be among those pairs.", "Without the coupling, the valence edge isn't a threefold level that lies clear of the other bands, so it gets no split-off energy."]}, "run_times": {"this_property": ["r²SCAN+SOC single point with band energies (28 atoms, 3×3×3 k-mesh, with a search for the band edges over many further k-points): 30 s on 16 vCPUs (Intel Xeon)."]}}